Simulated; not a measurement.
{"formula": "Ca5LaIn6", "space_group": "Cmmm", "property": "electric field gradients and quadrupole couplings", "method": {"name": "r²SCAN", "program": "dft", "known_error": "In our tests on 74 crystals, 83 quadrupole couplings of various elements lay typically 10% from the measured ones, and within 25% four times in five, though small ones can be far off."}, "notes": ["The gradients are for atoms at rest. Vzz is the tensor's principal value of largest size. A coupling is the size of eQVzz/h, for the isotope's tabulated quadrupole moment Q (Stone, IAEA, INDC(NDS)-0833, 2021). A site's number counts its element's sites in the structure's order.", "Spin–orbit coupling is left out, which can move the gradients at and beside In. In our tests it moved some heavy elements' by next to nothing, and Bi's in Bi₂Se₃ by over half."], "caution": "Some of these results are doubtful; see the notes after them.", "values": {"sites": {"Ca1": {"Vzz_1e21_V_per_m2": 0.35, "asymmetry": 0.7, "isotope": "43Ca", "quadrupole_coupling_size_MHz": 0.346, "highest_NQR_line_MHz": 0.07}, "Ca2": {"Vzz_1e21_V_per_m2": 0.42, "asymmetry": 0.51, "isotope": "43Ca", "quadrupole_coupling_size_MHz": 0.418, "highest_NQR_line_MHz": 0.087}, "Ca3": {"Vzz_1e21_V_per_m2": 0.12, "asymmetry": 0.58, "isotope": "43Ca", "quadrupole_coupling_size_MHz": 0.115, "highest_NQR_line_MHz": 0.024}, "La": {"Vzz_1e21_V_per_m2": 1.78, "asymmetry": 0.95, "isotope": "139La", "quadrupole_coupling_size_MHz": 8.88, "highest_NQR_line_MHz": 1.72}, "In1": {"Vzz_1e21_V_per_m2": -2.53, "asymmetry": 0.93, "Vzz_axis": "along a", "isotope": "115In", "quadrupole_coupling_size_MHz": 47.2, "highest_NQR_line_MHz": 7.28}, "In2": {"Vzz_1e21_V_per_m2": -1.83, "asymmetry": 0.05, "Vzz_axis": "towards a neighbouring Ca", "isotope": "115In", "quadrupole_coupling_size_MHz": 34.2, "highest_NQR_line_MHz": 5.7}}}, "structure": {"cell": {"a": 5.481, "b": 16.457, "c": 7.659}, "sites": [["Ca", "2a", 0, 0, 0], ["Ca", "4i", 0, 0.3346, 0], ["Ca", "4j", 0, 0.3305, 0.5], ["La", "2d", 0, 0, 0.5], ["In", "4l", 0, 0.5, 0.2421], ["In", "8n", 0, 0.1683, 0.2406]], "relaxed_in": "r²SCAN", "starting_structure": "a calculated one from the Alexandria database"}, "ground_state": {"method": "r²SCAN", "program": "dft", "energy_above_hull_meV_per_atom": 6, "magnetic_order": "none"}, "notes_on_the_results": {"notes": ["At In2, a coarser mesh of k-points changes the gradient by 6%.", "By Löwdin's projections, In1's p orbital along the axis of Vzz holds 0.77 electrons, and the two across it 0.77 each on average; In2's p orbital along the axis of Vzz holds 0.78 electrons, and the two across it 0.78 each on average. These counts move charge from anions to cations, so they compare only between sites with like neighbours, and to about 0.03 electron. In our tests an imbalance of under 0.2 electron followed the gradient poorly.", "At Ca1, Ca2, Ca3 and La, a coarser mesh of k-points may change the gradient by up to a quarter, or by 0.04 × 10²¹ V/m² where it is small.", "Where the asymmetry is near 1, Vzz's sign and axis say little."]}, "run_times": {"this_property": ["r²SCAN single point with electric field gradients, 2 runs (12 atoms): 10 s (270 k-points) and 17 s (540 k-points) on 16 vCPUs (AMD EPYC).", "r²SCAN single point (12 atoms, 270 k-points): 15 s on 16 vCPUs (AMD EPYC).", "Together these used 11 vCPU-minutes."]}}